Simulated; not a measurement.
{"formula": "TiPd2Cu", "space_group": "P4/mmm", "property": "Bader charges", "method": {"name": "r²SCAN, with Bader's analysis of the density", "program": "our DFT code", "known_error": "In our tests on over 100 crystals, our DFT code's and VASP's mean charges of an element differed by 0.01 e in the median, and by about 0.3 e at most, in perchlorates, where our DFT code's match a calculation with all the electrons."}, "notes": ["A Bader charge is not an oxidation state: in a salt it's usually smaller, and in an alloy it also counts how the atoms share the space.", "Our own script averages the atoms' charges, and gives any maximum of the density on a bond between two like atoms of a non-metal or metalloid to those atoms.", "Electrons between the atoms, as in an electride, count as an atom's unless the density has a maximum there."], "caution": "The crystal's structure or ground state is in some doubt; see the notes after the results.", "values": {"mean_charges_e": {"Ti": 1.56, "Pd": -0.8, "Cu": 0.04}, "mean_basin_volumes_Å3": {"Ti": 9.5, "Pd": 17.9, "Cu": 12.1}}, "structure": {"cell": {"a": 3.223, "c": 5.52}, "sites": [["Ti", "1a", 0, 0, 0], ["Pd", "2h", 0.5, 0.5, 0.2543], ["Cu", "1b", 0, 0, 0.5]], "relaxed_in": "r²SCAN", "starting_structure": "a calculated one from the Alexandria database"}, "ground_state": {"method": "r²SCAN", "program": "our DFT code", "energy_above_hull_meV_per_atom": 60, "magnetic_order": "none"}, "notes_on_the_results": {"notes": ["The remaining notes are on the crystal's structure and ground state.", "The crystal lies 60 meV per atom above another structure of this formula, one from Alexandria in space group I4/mmm."]}, "run_times": {"this_property": ["Our DFT code, r²SCAN single point with Bader charges (4 atoms, 3,600 k-points): 21 s on 4 vCPUs (Intel Xeon)."]}}